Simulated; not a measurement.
{"formula": "GdYCF2", "space_group": "P3m1", "property": "electric field gradients and quadrupole couplings", "method": {"name": "r²SCAN", "program": "dft", "known_error": "In our tests on 74 crystals, none a known magnet or with a U, 83 quadrupole couplings lay typically 10% from the measured ones, but small ones can be far off, and in four salts with nearly degenerate d orbitals Fe's Mössbauer splittings were mostly 1.6 to 3 times too large."}, "notes": ["The gradients are for atoms at rest. Vzz is the tensor's principal value of largest size. A coupling is the size of eQVzz/h, for the isotope's tabulated quadrupole moment Q (Stone, IAEA, INDC(NDS)-0833, 2021). A site's number counts its element's sites in the structure's order.", "Spin–orbit coupling is left out, which can move the gradients at and beside Gd. In our tests it moved some heavy elements' by next to nothing, and Bi's in Bi₂Se₃ by over half.", "The gradient at Gd is less sure than the known error says: in our tests on three metals, Gd's was 0.4 to 1.6 times the measured one.", "The gradients are those of the magnetic state, whose order, uneven filling of the orbitals or slight distortion can give a site a gradient or an asymmetry that the structure's symmetry forbids. Where it makes a site's atoms differ, the largest is given. An NQR line leaves out the hyperfine field of that order, which would split it.", "The remaining notes are on the crystal's structure and ground state.", "The gap in r²SCAN is typically 20 to 30% too narrow, by our tests.", "r²SCAN can choose the wrong magnetic order, or give one to a crystal that really has none."], "structure": {"cell": {"a": 3.693, "c": 6.382}, "sites": [["Gd", "1a", 0, 0, 0], ["Y", "1b", "1/3", "2/3", 0.4287], ["C", "1c", "2/3", "1/3", 0.213], ["F", "1a", 0, 0, 0.5916], ["F", "1b", "1/3", "2/3", 0.8167]], "relaxed_in": "r²SCAN", "starting_structure": "a calculated one from the Open Quantum Materials Database"}, "values": {"sites": {"Gd": {"Vzz_1e21_V_per_m2": 6.01, "asymmetry": 0.01, "Vzz_axis": "along c (towards a neighbouring F)", "isotope": "155Gd", "quadrupole_coupling_size_MHz": 184, "highest_NQR_line_MHz": 92.2}, "Y": {"Vzz_1e21_V_per_m2": 1.85, "asymmetry": 0.01}, "C": {"Vzz_1e21_V_per_m2": 0.037, "asymmetry": 0.13}, "F1": {"Vzz_1e21_V_per_m2": -0.26, "asymmetry": 0.01}, "F2": {"Vzz_1e21_V_per_m2": 0.73, "asymmetry": 0.01}}}, "ground_state": {"method": "r²SCAN", "program": "dft", "energy_above_hull_meV_per_atom": 1, "magnetic_order": "antiferromagnetic"}, "run_times": {"this_property": ["r²SCAN single point with electric field gradients (10 atoms, 288 k-points, spin-polarised): 47 s on 16 vCPUs (Intel Xeon)."]}}